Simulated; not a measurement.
{"series": "XPS lines: F on the dangling bonds in a stack of nitrided SiO₂ on the polar faces of 4H-SiC", "what_changes": "the site. The atom with the hole differs too, as each member says", "about": "These values are gathered from the members' own records, and the series may have further members that aren't given here. A pair of members is compared in the methods that have both. The methods disagree on it if two put it in opposite orders, each by more than any stated margin, and it's otherwise too close to tell if one is within that margin. Signs are counted likewise. A percentage is null where the mean size is within the margin. Agreement between methods doesn't show that they're right.", "quantities": [{"quantity": "the added atom's F 1s binding energy from the valence edge of 4H-SiC, in eV, with the defect in charge 0", "methods_and_checks": ["XPS binding energies by ΔSCF in VASP 6.6.1, with plane waves to 420 eV and PAW potentials, in the screened hybrid HSE06, the meta-GGA r²SCAN and the GGA PBEsol, each self-consistent. A binding energy is the total energy with one core electron taken from one atom, less the ground state's, with the atoms held. The valence electrons relax about the hole. The hole is spherical and has no spin, and the other core electrons are frozen, so there are no multiplets, spin–orbit splittings, satellites or widths. The structures were relaxed beforehand in our DFT code's HSE06. The runs have the one k-point (¼, ¼, ¼). The electron leaves the cell, and the hole's periodic images are removed by this study's own solution of Komsa and Pasquarello's model, with the layers' calculated optical permittivities. That leaves a lone hole at its nearest interface, with the thick layer on each side going on for ever, and with any layer of under 8.5 Å between them as it is. No layer has free carriers. The defect has the lowest form that a search found near its site, from starts that were built by rule or proposed by learned potentials. It's named as it was built, and its bonds show what it became. Only a few of the added and near atoms have a hole. Most near ones were picked for a bond to an added atom or for the largest change of their potential in our DFT code, so they aren't typical. Each charge has the spin that a search for lower electronic states found in our DFT code, and keeps it with the hole. Of the charges that stayed at the defect, those given are up to three that HSE06 has lowest as the Fermi level crosses the gap of 4H-SiC, with the one at its top, and the neutral one of a bare O vacancy. None under −4 was tried, and those over +4 only for some impurities and added protons. The defect's own images are removed by that model too, with static permittivities, and its cell is lined up with the clean stack at the far atoms. Each binding energy is calculated as a difference from the same line in a gas, and put on an absolute scale by the measured F 1s at 694.23 eV in HF (as given in Huang, J. Chem. Theory Comput., 20, 7990, 2024). A shift uses no measured value. The valence edge of 4H-SiC is its bulk's, at the layer's middle in the clean stack, in each functional's own bands, and a crystal's includes spin–orbit coupling. Its distance from this cell's last filled level is our DFT code's, with r²SCAN's for PBEsol. A measurement from the Fermi level is higher by that level's height over the edge. Against measurements, this study's HSE06 values (r²SCAN's at metals) were off on average by 0.32 eV (28.4%) in 55 shifts of atoms at interfaces or defects (with the right sign in 50 of the 51 of 0.3 eV or more), 0.33 eV (12.1%) in 16 shifts between layers (with the right sign in 16 of the 16 of 0.3 eV or more) and 0.42 eV (42% of a typical shift of 1 eV) in 38 lines counted from another element's or from a metal's Fermi level. Our marks are 25% with nine right signs in ten for each of the first two groups, and 0.5 eV for the third. By those, the first misses. Without GeO₂'s values, whose miss led us to change Ge's PAW file, the first group was 0.29 eV (26.6%) off, and the first misses. 49 more measured values have no calculated one. A measured peak's assignment to a bonding is itself often inferred, and some were measured on another shell, as Ga's and Ge's 3d. As a test of the frozen core, HSE06's shifts between gas molecules were set against all-electron ΔSCF in PySCF: F 1s was, on average over 9 shifts, 0.05 eV (3%) off, mostly too large. Each value is one atom's, in one small model, and atoms of one bonding differ by a few tenths of an eV in a glass. The core is frozen but for the hole."], "members": [{"member": "a dangling bond on C, backed by three Si, with F (built at H184), 0.2 Å into the 4H-SiC from interface 2: F284, added, with bonds to one C", "HSE06": 684.29, "r²SCAN": 684.78, "PBEsol": 685.0}, {"member": "a dangling bond on Si, backed by three C, with F (built at H183), at interface 1: F284, added, with bonds to one Si", "HSE06": 684.09, "r²SCAN": 684.64, "PBEsol": 684.74}], "agreement": {"margin": 0.1, "all methods": {"on_each_member's_sign": {"agree": 2, "disagree": 0}, "on_each_pair's_order": {"agree": 1, "disagree": 0}}, "r²SCAN against HSE06": {"on_each_member's_sign": {"agree": 2, "disagree": 0}, "on_each_pair's_order": {"agree": 1, "disagree": 0}, "mean_difference": 0.52, "mean_absolute_difference_as_percent_of_the_mean_size": 0.1, "mean_absolute_difference_in_changes_between_members_as_percent_of_their_mean_size": 30.0}, "PBEsol against HSE06": {"on_each_member's_sign": {"agree": 2, "disagree": 0}, "on_each_pair's_order": {"agree": 1, "disagree": 0}, "mean_difference": 0.68, "mean_absolute_difference_as_percent_of_the_mean_size": 0.1, "mean_absolute_difference_in_changes_between_members_as_percent_of_their_mean_size": 30.0}}}, {"quantity": "the change that the defect makes in an atom's O 1s binding energy, in eV, with the defect in charge 0", "methods_and_checks": ["XPS binding energies by ΔSCF in VASP 6.6.1, with plane waves to 420 eV and PAW potentials, in the screened hybrid HSE06, the meta-GGA r²SCAN and the GGA PBEsol, each self-consistent. A binding energy is the total energy with one core electron taken from one atom, less the ground state's, with the atoms held. The valence electrons relax about the hole. The hole is spherical and has no spin, and the other core electrons are frozen, so there are no multiplets, spin–orbit splittings, satellites or widths. The structures were relaxed beforehand in our DFT code's HSE06. The runs have the one k-point (¼, ¼, ¼). The electron leaves the cell, and the hole's periodic images are removed by this study's own solution of Komsa and Pasquarello's model, with the layers' calculated optical permittivities. That leaves a lone hole at its nearest interface, with the thick layer on each side going on for ever, and with any layer of under 8.5 Å between them as it is. No layer has free carriers. The defect has the lowest form that a search found near its site, from starts that were built by rule or proposed by learned potentials. It's named as it was built, and its bonds show what it became. Only a few of the added and near atoms have a hole. Most near ones were picked for a bond to an added atom or for the largest change of their potential in our DFT code, so they aren't typical. Each charge has the spin that a search for lower electronic states found in our DFT code, and keeps it with the hole. Of the charges that stayed at the defect, those given are up to three that HSE06 has lowest as the Fermi level crosses the gap of 4H-SiC, with the one at its top, and the neutral one of a bare O vacancy. None under −4 was tried, and those over +4 only for some impurities and added protons. The defect's own images are removed by that model too, with static permittivities, and its cell is lined up with the clean stack at the far atoms. Each binding energy is calculated as a difference from the same line in a gas, and put on an absolute scale by the measured O 1s at 539.9 eV in H₂O (as given in Huang, J. Chem. Theory Comput., 20, 7990, 2024). A shift uses no measured value. The valence edge of 4H-SiC is its bulk's, at the layer's middle in the clean stack, in each functional's own bands, and a crystal's includes spin–orbit coupling. Its distance from this cell's last filled level is our DFT code's, with r²SCAN's for PBEsol. A measurement from the Fermi level is higher by that level's height over the edge. Against measurements, this study's HSE06 values (r²SCAN's at metals) were off on average by 0.32 eV (28.4%) in 55 shifts of atoms at interfaces or defects (with the right sign in 50 of the 51 of 0.3 eV or more), 0.33 eV (12.1%) in 16 shifts between layers (with the right sign in 16 of the 16 of 0.3 eV or more) and 0.42 eV (42% of a typical shift of 1 eV) in 38 lines counted from another element's or from a metal's Fermi level. Our marks are 25% with nine right signs in ten for each of the first two groups, and 0.5 eV for the third. By those, the first misses. Without GeO₂'s values, whose miss led us to change Ge's PAW file, the first group was 0.29 eV (26.6%) off, and the first misses. 49 more measured values have no calculated one. A measured peak's assignment to a bonding is itself often inferred, and some were measured on another shell, as Ga's and Ge's 3d. Of the shifts in the first two groups, O's 12 were 0.50 eV (32.1%) off. As a test of the frozen core, HSE06's shifts between gas molecules were set against all-electron ΔSCF in PySCF: O 1s was, on average over 15 shifts, 0.02 eV (1%) off. Each value is one atom's, in one small model, and atoms of one bonding differ by a few tenths of an eV in a glass. The core is frozen but for the hole."], "members": [{"member": "a dangling bond on C, backed by three Si, with F (built at H184), 0.2 Å into the 4H-SiC from interface 2: O252, 2.7 Å from the defect's centre, with bonds to two Si", "HSE06": -0.19, "r²SCAN": -0.18, "PBEsol": -0.18}, {"member": "a dangling bond on Si, backed by three C, with F (built at H183), at interface 1: O226, 3.7 Å from the defect's centre, with bonds to two Si", "HSE06": -0.06, "r²SCAN": -0.05, "PBEsol": -0.05}], "agreement": {"margin": 0.1, "all methods": {"on_each_member's_sign": {"agree": 1, "disagree": 0, "too_close_to_tell": 1}, "on_each_pair's_order": {"agree": 1, "disagree": 0}}, "r²SCAN against HSE06": {"on_each_member's_sign": {"agree": 1, "disagree": 0, "too_close_to_tell": 1}, "on_each_pair's_order": {"agree": 1, "disagree": 0}, "mean_difference": 0.01, "mean_absolute_difference_as_percent_of_the_mean_size": 8.0, "mean_absolute_difference_in_changes_between_members_as_percent_of_their_mean_size": 0.0}, "PBEsol against HSE06": {"on_each_member's_sign": {"agree": 1, "disagree": 0, "too_close_to_tell": 1}, "on_each_pair's_order": {"agree": 1, "disagree": 0}, "mean_difference": 0.01, "mean_absolute_difference_as_percent_of_the_mean_size": 8.0, "mean_absolute_difference_in_changes_between_members_as_percent_of_their_mean_size": 0.0}}}]}